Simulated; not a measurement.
{"formula": "C22H24O6S2", "space_group": "P-1", "property": "Bader charges", "method": {"name": "r²SCAN+rVV10, with Bader's analysis of the density", "program": "our DFT code", "known_error": "In our tests on over 100 crystals, our DFT code's and VASP's mean charges of an element differed by 0.01 e in the median, and by about 0.3 e at most, in perchlorates, where our DFT code's match a calculation with all the electrons."}, "notes": ["Sites are numbered by element in the order of the structure's list, and are given only where an element's atoms differ by 0.05 e or more.", "A Bader charge is not an oxidation state: in a salt it's usually smaller, and in an alloy it also counts how the atoms share the space.", "Our own script averages the atoms' charges, and gives any maximum of the density on a bond between two like atoms of a non-metal or metalloid to those atoms.", "The remaining notes are on the crystal's structure and ground state.", "In a crystal of molecules, the gap in r²SCAN+rVV10 was typically 35 to 45% narrower than by G₀W₀ in our tests."], "structure": {"cell": {"a": 5.522, "b": 7.252, "c": 12.322, "alpha": 90.37, "beta": 93.38, "gamma": 100.49}, "sites": [["C", "2i", 0.0147, 0.2736, 0.1286], ["C", "2i", 0.0233, 0.688, 0.7632], ["C", "2i", 0.164, 0.4186, 0.3022], ["C", "2i", 0.171, 0.8286, 0.0459], ["C", "2i", 0.2467, 0.335, 0.0884], ["C", "2i", 0.2913, 0.8538, 0.4922], ["C", "2i", 0.325, 0.0101, 0.4114], ["C", "2i", 0.3689, 0.9323, 0.2998], ["C", "2i", 0.3938, 0.4879, 0.2622], ["C", "2i", 0.4111, 0.3925, 0.6658], ["C", "2i", 0.4328, 0.4416, 0.1554], ["H", "2i", 0.0354, 0.9101, 0.0714], ["H", "2i", 0.1304, 0.448, 0.3858], ["H", "2i", 0.1263, 0.6861, 0.0769], ["H", "2i", 0.1555, 0.0678, 0.4055], ["H", "2i", 0.2021, 0.7392, 0.732], ["H", "2i", 0.2166, 0.8188, 0.2746], ["H", "2i", 0.232, 0.435, 0.669], ["H", "2i", 0.2836, 0.2994, 0.0062], ["H", "2i", 0.355, 0.8943, 0.0773], ["H", "2i", 0.3719, 0.0462, 0.242], ["H", "2i", 0.3879, 0.5112, 0.8764], ["H", "2i", 0.4584, 0.4001, 0.5811], ["O", "2i", 0.1063, 0.7353, 0.4862], ["O", "2i", 0.1828, 0.8244, 0.9306], ["O", "2i", 0.4788, 0.8341, 0.5621], ["S", "2i", 0.3393, 0.1468, 0.7064]], "relaxed_in": "r²SCAN+rVV10", "starting_structure": "a measured one from the Crystallography Open Database"}, "values": {"mean_charges_e": {"C": 0.25, "H": 0.07, "O": -1.18, "S": -0.02}, "charges_of_unlike_sites_e": {"C1": 0.5, "C2": -0.04, "C3": -0.06, "C4": 0.44, "C5": -0.05, "C6": 1.67, "C7": 0.47, "C8": -0.1, "C9": -0.01, "C10": -0.08, "C11": -0.04, "H1": 0.05, "H2": 0.1, "H3": 0.04, "H4": 0.12, "H5": 0.07, "H6": 0.08, "H7": 0.08, "H8": 0.06, "H9": 0.06, "H10": 0.08, "H11": 0.05, "H12": 0.06, "O1": -1.21, "O2": -1.16, "O3": -1.16}, "mean_basin_volumes_Å3": {"C": 9.0, "H": 6.0, "O": 14.9, "S": 26.1}}, "ground_state": {"method": "r²SCAN+rVV10", "program": "our DFT code", "energy_above_hull_meV_per_atom": 199, "magnetic_order": "none"}, "run_times": {"this_property": ["Our DFT code, r²SCAN+rVV10 single point with Bader charges (54 atoms, 96 k-points): 59 s on 16 vCPUs (Intel Xeon)."]}}